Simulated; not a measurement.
{"property": "core-level binding energies and their shifts (XPS)", "surface": "bare α-Al₂O₃(0001)", "species": "GaMe3 (trimethylgallium), adsorbed whole. Its Ga is bonded to 1 O of the surface; 1 of its C is bonded to 1 Al of the surface.", "structure_from": "r²SCAN+rVV10 in our DFT code relaxed it, after a search with a learned potential. It's the lowest structure found in which the adsorbate stays whole, but the search also met a lower product of a reaction. In that functional it lies at -1.80 eV from the clean slab and the free adsorbate.", "series": ["Core levels after adsorption of compounds of Ga on bare α-Al₂O₃(0001), changing the ligands", "Core levels after adsorption of the compounds MMe3 on bare α-Al₂O₃(0001), changing the central atom M", "Core levels after adsorption of GaMe3 on bare oxides, changing the oxide", "Core levels after adsorption of GaMe3 on bare Al₂O₃, changing its form and face", "Core levels after adsorption of GaMe3 on α-Al₂O₃(0001), changing how the surface is ended"], "slab": "The slab was cut from the bulk crystal, with 4 Al–O₃–Al layers, of which the lowest is held. Its back is bare and relaxed. Here its cell has 56 Al, 84 O, Ga, 3 C and 9 H in all, on 1.37 nm², which makes 0.73 of the added species per nm².", "definition": "A binding energy is the energy that takes one electron out of that atom's core shell, with the other electrons relaxed and the nuclei held, as in the main line of an X-ray photoelectron spectrum (XPS). It counts from the clean face's vacuum level, with the substrate's own lines held where they are on the clean face, as spectra are aligned in practice. A measured spectrum counts from the sample's Fermi level, and so lies several eV lower, so it's the distances between the lines here, the substrate's included, that compare with one. A shift is this line less the other, so that a positive one is a higher binding energy. Its initial-state part is the change in the depth of the shell's Kohn–Sham level without a hole, and its final-state part is the rest, which is negative where the hole is better screened. Satellites, multiplets and vibrations are left out.", "method": "Plane-wave PAW DFT in VASP 6.6.1, in r²SCAN, HSE06 and PBEsol, all on that one structure, with a cutoff of 450 eV, real-space projectors, Gaussian smearing of 0.05 eV, the Γ point, and the Coulomb kernel cut off across the vacuum. The PAW files are Al_GW, O, Ga_d, C and H. Each energy is the difference of two self-consistent total energies, with and without the hole (ΔSCF). The hole is spherical and has no spin, and the rest of the core is frozen. The runs have no spin. The electron leaves the slab. Our own classical correction turns the thin slab, with a hole in every cell, into a thick solid with one hole. It treats the hole as a charge in a layered dielectric (after Komsa and Pasquarello, Phys. Rev. Lett. 110, 095505, 2013), whose permittivity is the slab's own answer to a field in r²SCAN. With a hole the bands' fillings are held, with few or no empty bands, so VASP's warnings of too few bands and of their order are expected. The energy is minimised until a step gains under 3 meV, or for at most 16 steps (twice, if those still gain over 30), in PBEsol from the ground state's orbitals, and then in each other functional from the last one's. That aims at the state which grows out of the ground state, though where the hole pulls an empty level down, electrons can drift into it. Charges are Bader's, from critic2, and count the hole's own. They're only a rough guide to a shift, since a hole makes its atom's basin swell, and the border between two atoms of one element moves easily. So a species' gain of Bader electrons overstates what the hole draws from the slab, most of all where its atom is bonded to the surface. A bond here is a distance within about 0.4 Å of the sum of two covalent radii.", "scale": "The calculation gives only differences, so each functional is made to match one measured line of each element, which no shift depends on: Ga 2p3/2 at 1116.4 eV from the Fermi level in gallium (as given by the X-Ray Data Booklet), with HSE06 made to match r²SCAN on GaMe3 gas instead; C 1s at 290.84 eV in CH4 gas (as given by Wang and Chong, 2025); O 1s at 539.9 eV in H2O gas (as given by Ozaki et al., 2016); Al 2p3/2 at 72.7 eV from the Fermi level in aluminium (as given by Preobrajenski et al., 2021), with HSE06 made to match r²SCAN on AlCl3 gas instead. ", "known_errors": "Our lab check was on OH, water and small molecules on oxides, half of them on TiO₂. r²SCAN missed 14 measured shifts between two lines of one element in one sample by 0.30 eV on average, or 11% of their mean size (HSE06 by 0.31 eV and PBEsol by 0.29 eV), and by 1.1 at most, and had the right sign in 14 of the 14 of 0.2 eV or more. It missed 4 distances between lines of unlike elements by 0.34 eV on average, or 0.16% (HSE06 by 0.26 eV and PBEsol by 0.53 eV), and by 0.5 at most. That met our own marks. It had no case like this one, with such a species on this sort of substrate, so these values' errors may be larger. The scale of Ga and Al is set in a metallic crystal, and carries over to other materials less well. On such scales r²SCAN's binding energies of gases were off from measurements by -0.1 to +0.1 eV for Sn, -1.2 to -0.3 eV for Ti, -1.1 to -0.3 eV for Cr, +0.3 to +0.4 eV for Fe and +0.2 to +0.9 eV for Co (at most 0.3%), and no other element was tested. A distance between such a line and another element's has that error too, and shifts between like compounds should be surer. On the molecules by which we chose the PAW files, r²SCAN's shifts differed on average from those of all-electron PySCF, whose whole core relaxes, by 0.04 eV for Ga (2%; 4 molecules; 0.29 eV in the final-state part alone), 0.05 eV for C (1%; 10 molecules; 0.03 eV in the final-state part alone), 0.03 eV for O (2%; 8 molecules; 0.05 eV in the final-state part alone) and 0.15 eV for Al (6%; 6 molecules; 0.09 eV in the final-state part alone). In tests on a few insulators and semiconductors, a line moved by 0.03 eV on average and 0.16 at most with the holes twice as far apart, at the same coverage (21 holes, in PBEsol); by 0.03 eV on average and 0.10 at most with a thicker slab (9 holes, in PBEsol); by 0.01 eV on average and 0.08 at most with a finer k-mesh (15 holes, in PBEsol); by 0.03 eV on average and 0.13 at most with a cutoff of 600 eV and exact projectors (9 holes, in r²SCAN). Between our thin slabs of one compound, the distance of the substrate's own lines from each other varies by up to about 0.4 eV (0.7 in SrTiO₃). No shift of a surface species from a free molecule was checked against measurements, and such a one also has the error of the face's vacuum level. The lines are for this coverage, and include the field of the species in the other cells. In three PBEsol tests outside metals, a quarter of the coverage moved a line by 0.14 to 0.37 eV, or 14 to 27% of the species' change to the vacuum level. A line also depends on its structure: bonds 0.02 Å shorter moved one molecule's Hf 4f by 0.22 eV.", "substrate": {"about": "Its own lines are of a hole on one atom near the clean slab's middle, which is only 3 Å under its outermost atoms, moved by their initial-state shifts to the mean of that element's atoms there.", "binding_energy_eV": {"Al 2p3/2": {"r²SCAN": 78.69, "HSE06": 78.57, "PBEsol": 78.47}, "O 1s": {"r²SCAN": 535.34, "HSE06": 535.24, "PBEsol": 535.46}}, "electronic_permittivity_in_the_slab's_middle_in_r²SCAN": 3.2, "change_of_the_vacuum_level_from_the_clean_face's_in_r²SCAN_eV": -0.41}, "lines": [{"line": "Ga 2p3/2", "atom": "Ga1", "which_is": "Ga in GaMe3, bonded to 3 C, and to O of the surface", "atoms_like_it_with_itself": 1, "bond_lengths_ang": {"C": [1.98, 1.99, 2.2], "surface O": [2.0]}, "height_over_the_clean_face's_outermost_heavy_atom_ang": 1.8, "binding_energy_eV": {"r²SCAN": 1122.7, "HSE06": 1122.71, "PBEsol": 1122.53}, "shifts": [{"from": "free GaMe3's Ga bonded to 3 C", "eV": {"r²SCAN": -0.46, "HSE06": -0.45, "PBEsol": -0.54}, "initial-state_part_in_r²SCAN_eV": 0.57, "final-state_part_in_r²SCAN_eV": -1.03}], "in_r²SCAN": {"bader_charge_without_and_with_the_hole_e": [1.43, 1.7], "species'_gain_of_bader_electrons_with_the_hole": 0.21, "correction_for_the_hole's_images_already_included_eV": 2.45}}, {"line": "C 1s", "atom": "C2", "which_is": "C in GaMe3, bonded to 3 H and Ga, and to Al of the surface", "atoms_like_it_with_itself": 1, "bond_lengths_ang": {"H": [1.09, 1.09, 1.1], "Ga": [2.2], "surface Al": [2.1]}, "height_over_the_clean_face's_outermost_heavy_atom_ang": 2.5, "binding_energy_eV": {"r²SCAN": 289.6, "HSE06": 289.62, "PBEsol": 289.67}, "shifts": [{"from": "free GaMe3's C bonded to 3 H and Ga", "eV": {"r²SCAN": 0.03, "HSE06": 0.02, "PBEsol": 0.0}, "initial-state_part_in_r²SCAN_eV": 0.99, "final-state_part_in_r²SCAN_eV": -0.96}], "in_r²SCAN": {"bader_charge_without_and_with_the_hole_e": [-0.74, -1.38], "species'_gain_of_bader_electrons_with_the_hole": 0.16, "correction_for_the_hole's_images_already_included_eV": 2.51}}, {"line": "C 1s", "atom": "C3", "which_is": "C in GaMe3, bonded to 3 H and Ga", "atoms_like_it_with_itself": 1, "bond_lengths_ang": {"H": [1.09, 1.09, 1.1], "Ga": [1.98]}, "height_over_the_clean_face's_outermost_heavy_atom_ang": 2.5, "binding_energy_eV": {"r²SCAN": 289.13, "HSE06": 289.14, "PBEsol": 289.19}, "shifts": [{"from": "free GaMe3's C bonded to 3 H and Ga", "eV": {"r²SCAN": -0.45, "HSE06": -0.46, "PBEsol": -0.48}, "initial-state_part_in_r²SCAN_eV": 0.66, "final-state_part_in_r²SCAN_eV": -1.11}], "in_r²SCAN": {"bader_charge_without_and_with_the_hole_e": [-0.43, -1.23], "species'_gain_of_bader_electrons_with_the_hole": 0.14, "correction_for_the_hole's_images_already_included_eV": 2.51}}, {"line": "C 1s", "atom": "C4", "which_is": "C in GaMe3, bonded to 3 H and Ga", "atoms_like_it_with_itself": 1, "bond_lengths_ang": {"H": [1.09, 1.1, 1.11], "Ga": [1.99]}, "height_over_the_clean_face's_outermost_heavy_atom_ang": 2.5, "binding_energy_eV": {"r²SCAN": 289.62, "HSE06": 289.63, "PBEsol": 289.66}, "shifts": [{"from": "free GaMe3's C bonded to 3 H and Ga", "eV": {"r²SCAN": 0.04, "HSE06": 0.04, "PBEsol": -0.01}, "initial-state_part_in_r²SCAN_eV": 1.13, "final-state_part_in_r²SCAN_eV": -1.09}], "in_r²SCAN": {"bader_charge_without_and_with_the_hole_e": [-0.44, -1.23], "species'_gain_of_bader_electrons_with_the_hole": 0.14, "correction_for_the_hole's_images_already_included_eV": 2.51}}, {"line": "O 1s", "atom": "O5", "which_is": "surface O bonded to 3 Al, and to Ga of the species", "atoms_like_it_with_itself": 1, "bond_lengths_ang": {"Al": [1.78, 1.84, 2.05], "species Ga": [2.0]}, "height_over_the_clean_face's_outermost_heavy_atom_ang": 0.0, "binding_energy_eV": {"r²SCAN": 536.04, "HSE06": 535.96, "PBEsol": 536.14}, "shifts": [{"from": "the substrate's own line", "eV": {"r²SCAN": 0.7, "HSE06": 0.73, "PBEsol": 0.68}, "initial-state_part_in_r²SCAN_eV": 0.71, "final-state_part_in_r²SCAN_eV": -0.01}], "in_r²SCAN": {"bader_charge_without_and_with_the_hole_e": [-1.58, -0.94], "correction_for_the_hole's_images_already_included_eV": 2.26}}, {"line": "Al 2p3/2", "atom": "Al6", "which_is": "surface Al bonded to 3 O, and to C of the species", "atoms_like_it_with_itself": 1, "bond_lengths_ang": {"O": [1.71, 1.72, 1.78], "species C": [2.1]}, "height_over_the_clean_face's_outermost_heavy_atom_ang": 0.4, "binding_energy_eV": {"r²SCAN": 78.67, "HSE06": 78.6, "PBEsol": 78.54}, "shifts": [{"from": "the substrate's own line", "eV": {"r²SCAN": -0.02, "HSE06": 0.02, "PBEsol": 0.06}, "initial-state_part_in_r²SCAN_eV": -0.23, "final-state_part_in_r²SCAN_eV": 0.21}], "in_r²SCAN": {"bader_charge_without_and_with_the_hole_e": [2.46, 2.85], "correction_for_the_hole's_images_already_included_eV": 2.28}}], "agreement_of_the_functionals": {"shifts_whose_sign_they_agree_on": 3, "shifts_whose_sign_they_disagree_on": 0, "other_shifts_within_0.1_eV_of_zero_in_one_or_more": 3, "their_mean_span": "0.06 eV, or 20% of the shifts' mean size"}, "clean_face's_top_atoms'_binding_energies_in_r²SCAN_eV": ["Al bonded to 3 O, 0.0 Å deep: 79.04", "O bonded to 3 Al, 0.1 Å deep: 535.48", "Al bonded to 6 O, 1.0 Å deep: 78.19", "Al bonded to 6 O, 1.3 Å deep: 78.65"], "structure": {"about": "In Å, with z along the outward normal. The atoms with lines are numbered, and the rest of the species and the slab's nearest atoms follow.", "cell_ang": [[12.576, 0.0, 0.0], [-6.288, 10.891, 0.0], [0.0, 0.0, 21.0]], "atoms": ["Ga1 0.00 0.00 0.00", "C2 -2.10 -0.15 0.65", "C3 0.62 1.75 0.67", "C4 1.05 -1.54 0.70", "O5 -0.62 -0.35 -1.87", "Al6 -2.27 0.16 -1.43", "H 1.62 1.94 0.25", "H 0.75 1.73 1.76", "H -0.09 2.55 0.43", "H -1.68 0.15 1.61", "H -2.45 -1.19 0.74", "H -3.00 0.49 0.61", "H 0.65 -2.52 0.47", "H 2.14 -1.55 0.46", "H 1.09 -1.40 1.79", "O -3.49 -0.89 -1.99", "O -2.48 1.77 -1.98", "Al 0.48 0.69 -2.93", "Al -0.42 -1.94 -3.16", "Al 2.26 -1.42 -1.67", "Al 1.36 3.26 -1.72", "O 0.09 2.20 -2.05", "O 0.97 -2.46 -2.04", "O 1.96 0.23 -1.97", "O -1.58 -2.83 -1.96", "O 0.73 -0.78 -4.13", "O 2.93 2.66 -1.97", "O -0.92 1.14 -4.14", "O -1.99 -1.47 -4.12", "O 3.82 -1.99 -1.96", "Al -4.00 2.20 -2.83", "Al -3.11 -2.42 -2.83", "O -5.14 1.11 -1.95", "O -3.75 0.78 -4.14", "Al -4.90 -0.37 -3.11", "Al -1.33 2.72 -3.13", "O -1.55 4.21 -1.96", "Al -2.23 0.15 -4.99", "O 1.09 4.91 -1.96"]}, "run_times": ["the ground state of a slab in VASP, in PBEsol and then r²SCAN and then HSE06, with its answer to a field (153 atoms): 1,576 s on 16 vCPUs (AMD EPYC).", "a core hole of a slab in VASP, in PBEsol and then r²SCAN and then HSE06, 6 runs (153 atoms): 881 to 1,586 s each on 16 vCPUs (AMD EPYC, Intel Xeon)."]}